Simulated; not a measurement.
{"formula": "Li2MgPuO4", "space_group": "I-4m2", "property": "Bader charges", "method": {"name": "r²SCAN+U (U = 1 eV on Pu), with Bader's analysis of the density", "program": "our DFT code", "known_error": "In our tests on over 100 crystals, our DFT code's and VASP's mean charges of an element differed by 0.01 e in the median, and by about 0.3 e at most, in perchlorates, where our DFT code's match a calculation with all the electrons."}, "notes": ["Sites are numbered by element in the order of the structure's list, and are given only where an element's atoms differ by 0.05 e or more.", "A Bader charge is not an oxidation state: in a salt it's usually smaller, and in an alloy it also counts how the atoms share the space.", "Our own script averages the atoms' charges, and gives any maximum of the density on a bond between two like atoms of a non-metal or metalloid to those atoms.", "The values leave out spin–orbit coupling.", "The remaining notes are on the crystal's structure and ground state.", "With spin–orbit coupling a gap in r²SCAN+U is usually too narrow, so it needn't be nearer the real one than the gap without.", "r²SCAN+U can choose the wrong magnetic order, or give one to a crystal that really has none."], "caution": "The crystal's structure or ground state is in some doubt; see the notes after the results.", "values": {"mean_charges_e": {"Li": 0.9, "Mg": 1.75, "Pu": 2.33, "O": -1.47}, "charges_of_unlike_sites_e": {"O1": -1.44, "O2": -1.5}, "mean_basin_volumes_Å3": {"Li": 3.3, "Mg": 4.8, "Pu": 15.5, "O": 15.3}}, "structure": {"cell": {"a": 4.433, "c": 8.948}, "sites": [["Li", "2a", 0, 0, 0], ["Li", "2c", 0, 0.5, 0.25], ["Mg", "2b", 0, 0, 0.5], ["Pu", "2d", 0, 0.5, 0.75], ["O", "4e", 0, 0, 0.2674], ["O", "4f", 0, 0.5, 0.5059]], "relaxed_in": "r²SCAN+U (U = 1 eV on Pu)", "starting_structure": "a calculated one from the Alexandria database"}, "ground_state": {"method": "r²SCAN+U", "program": "our DFT code", "energy_above_hull_meV_per_atom": 97, "magnetic_order": "antiferromagnetic"}, "notes_on_the_results": {"notes": ["The remaining notes are on the crystal's structure and ground state.", "The ground state's moments on plutonium are the spins alone, without the orbital moments that spin–orbit coupling brings. The real moments on plutonium, and their order, may be quite different, or they may vanish.", "An order of the f orbitals strains the crystal by up to 0.6% and shifts atoms by up to 0.02 Å, which is averaged out in the structure that is given."]}, "run_times": {"this_property": ["Our DFT code, r²SCAN+U single point with Bader charges (16 atoms, 216 k-points, spin-polarised): 35 s on 16 vCPUs (Intel Xeon)."]}}